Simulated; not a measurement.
{"formula": "Y3InN", "space_group": "Pm-3m", "property": "orbital make-up of the electronic states", "method": {"name": "r²SCAN, with Löwdin's projections of the states", "program": "our DFT code", "known_error": "In our tests on 61 crystals, our DFT code and VASP agreed within 0.05 eV on a centre and 1 point on a share nine times in ten, but another choice of orbitals often changes a share by 10 to 60% of itself, and typically moves a centre by 0.1 eV, or by 0.3 for an early metal's d and 0.7 for a metal's p."}, "notes": ["Our DFT code projects the states on free atoms' orbitals, made orthogonal by Löwdin's method, and our own script averages over energy, so counts and shares are approximate.", "A shell's centre is the mean energy of the middle 80% of its filled states, over all its element's atoms, and its marks are the means around their 10% and 90% points. Its count includes its share of the bonds, so a formally empty shell has one too.", "What a shell has below the lowest energy that is counted, as in the 2s bands of N, O and F, is left out, so its count can be short.", "Energies are from the Fermi level, and states are counted down to −12 eV, or −17 for In 5s. A shell may have gaps between its marks, so its centre is a mean and needn't be a level. Weight in a distant band can pull a mark far out, and the centre too.", "Densities of states are of both spins, and are converged to about 5%, except beside narrow peaks and in dips. Those at the Fermi level are averaged over about 0.1 eV, so beside a steep edge they take in its tail.", "The rest of the states lies in shells that aren't named, such as most elements' outer s, or in no orbital, as between the atoms. Most metals' empty p shells aren't projected on, so their neighbours' counts and shares take in part of that weight.", "The d shell of Y is wide enough to take in part of the neighbours' states, so its weight in the filled states and at the Fermi level can be too high.", "These states are calculated without spin–orbit coupling, which would split In 5p."], "values": {"filled_shells": {"Y 4d": {"electrons_per_atom": 1.9, "centre_eV": -2.36, "lower_mark_eV": -5.2, "upper_mark_eV": -0.4}, "In 5s": {"electrons_per_atom": 1.1, "centre_eV": -6.07, "lower_mark_eV": -6.6, "upper_mark_eV": -4.7}, "In 5p": {"electrons_per_atom": 2.6, "centre_eV": -1.89, "lower_mark_eV": -3.3, "upper_mark_eV": -1.3}, "N 2p": {"electrons_per_atom": 4.1, "centre_eV": -4.01, "lower_mark_eV": -5.0, "upper_mark_eV": -3.0}}, "states_at_the_fermi_level_per_eV_per_atom": 0.4, "mean_states_per_eV_per_atom_in_ranges_from_the_fermi_level": {"−1.5 to 0 eV": 0.44, "−0.3 to 0 eV": 0.37, "0 to 0.3 eV": 0.45, "0 to 1.5 eV": 0.86}, "shares_at_the_fermi_level_percent": {"Y 4d": 95, "N 2p": 2, "the rest": 3}, "states_at_the_fermi_level_per_eV_per_atom_of_its_element": {"Y 4d": 0.62, "In 5s": 0.0, "In 5p": 0.01, "N 2p": 0.03}}, "structure": {"cell": {"a": 4.81}, "sites": [["Y", "3c", 0, 0.5, 0.5], ["In", "1a", 0, 0, 0], ["N", "1b", 0.5, 0.5, 0.5]], "relaxed_in": "r²SCAN", "starting_structure": "a calculated one, made by putting other elements into a structure from the Materials Project or the Crystallography Open Database and relaxing it with the learned potential PET-OMat"}, "ground_state": {"method": "r²SCAN", "program": "our DFT code", "energy_above_hull_meV_per_atom": 0, "magnetic_order": "none"}, "notes_on_the_results": {"notes": ["Within 1.5 eV of the Fermi level the density of states, per eV and atom and averaged over about 0.1 eV, is highest (2.04) at +1.40 eV. Within 1.5 eV of the Fermi level it is lowest (0.055) at −0.85 eV."]}, "run_times": {"this_property": ["Our DFT code, r²SCAN single point with density of states (5 atoms, 8×8×8 k-mesh, 14×14×14 k-mesh for the density of states): 7 s on 4 vCPUs (AMD EPYC)."]}}